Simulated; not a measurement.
{"formula": "Cu2CdGeTe3S", "space_group": "Cm", "property": "point defect", "of": {"defect": "S vacancy"}, "method": {"name": "DD-RSH-CAM supercell at one k-point, with the atoms held where r²SCAN+rVV10 left them after a search in PBEsol, and corrected for its size", "program": "VASP 6.6.1, with our DFT code for the band gap and the permittivities, and pydefect 0.10.1 for the correction", "known_error": "Seven anion vacancies' levels were 0.2 eV from measured ones on average."}, "notes": ["Those differ slightly, which adds to the error of any difference between the runs, and can by itself fail a check.", "The remaining notes are on the crystal's structure and ground state.", "The ground state's two gaps alone don't show whether spin–orbit coupling has inverted the bands.", "r²SCAN+rVV10 puts Cu's and Ag's filled d levels too high, so such a compound's gap is typically 0.6 to 1.1 eV too narrow, and can close."], "caution": "Some of these results are doubtful; see the notes after them.", "values": {"host_band_gap_eV": 0.9, "stable_charges": [0], "further_charges_may_be_stable": true, "transition_levels": []}, "structure": {"cell": {"a": 8.445, "b": 8.477, "c": 7.086, "beta": 125.56}, "sites": [["Cu", "4b", 0, 0.2242, 0], ["Cd", "2a", 0.4713, 0, 0.4572], ["Ge", "2a", 0.0076, 0, 0.4664], ["Te", "2a", 0.6253, 0, 0.1921], ["Te", "4b", 0.1309, 0.2377, 0.7524], ["S", "2a", 0.0962, 0, 0.2144]], "relaxed_in": "r²SCAN+rVV10", "starting_structure": "a calculated one from the Open Quantum Materials Database"}, "ground_state": {"method": "r²SCAN+rVV10", "program": "our DFT code", "energy_above_hull_meV_per_atom": 34, "magnetic_order": "none"}, "notes_on_the_results": {"notes": ["Charges from +2 to 0 were calculated, in a supercell of 48 atoms whose images lie 11.0 Å apart. There, at one mean-value k-point, away from Γ, VASP relaxed six defect structures with PBEsol, and then, with r²SCAN+rVV10, the best at each charge that the defect held. A relaxation stops, often at its first step in the second functional, once it is predicted to gain under 4 meV more in the first or 8 meV in the second, and that gain is counted. One that runs out of steps may have up to 50 meV left. The size correction (after Kumagai and Oba) uses a static permittivity of 12.4 to 13.9 by axis, from our DFT code's perturbation theory with r²SCAN. That functional gives this crystal a direct gap of only 0.28 eV, so the permittivity is a rough one, from a coarse k-mesh that avoids the points of high symmetry.", "VASP then ran DD-RSH-CAM on one of the defect's structures and on the perfect cell, with the atoms held. Those are the states that were stable in r²SCAN or might become so, and the hybrid hasn't tested any other charge. The valence-band top is the perfect cell's highest level, moved by r²SCAN's step from its k-point to the true top, and the gap of 0.9 eV is DD-RSH-CAM's by our DFT code. These values leave out spin–orbit coupling, which narrows the ground state's gap by 0.08 eV. DD-RSH-CAM's share of exact exchange falls from 100% at short range to 8% at long range, which is the inverse of the crystal's electronic permittivity, and is half way between at 0.4 Å. In our tests DD-RSH-CAM gives Cu₂O its measured gap, but makes those of CuCl, CuBr and CuI 0.5 to 0.8 eV too wide.", "The defect is neutral at every Fermi level, with no level found in the gap. No positive state was found to be stable in the gap. No negative state was found to be stable in the gap.", "Counting from the valence-band top, the study from r²SCAN+rVV10's energies, in HSE06's gap of 0.8 eV, has no level in the gap.", "At a charge of 0, its 2 nearest Cu (at first 2.27 Å away) move about 0.7 Å outwards, its nearest Ge (at first 2.30 Å away) moves about 0.4 Å inwards, and its nearest Cd (at first 2.58 Å away) moves about 0.6 Å inwards.", "No run was made at a negative charge, since the search stops where PBEsol shows no level of the defect's own for more electrons, so such a state isn't ruled out."]}, "run_times": {"this_property": ["Our DFT code, r²SCAN DFPT permittivity and Born charges with their ground state (8 atoms, 200 k-points, further k-points of its own for the field's response): 2.9 min on 16 vCPUs (AMD EPYC).", "Our DFT code, RPA@r²SCAN dielectric matrix at one q-point with its ground state (8 atoms, 4 k-points, 861 empty bands, 150 eV screening cutoff): 17 s on 16 vCPUs (AMD EPYC).", "Our DFT code, DD-RSH-CAM single point, 2 runs (8 atoms, 75 k-points): 70 s to 2.0 min each on 16 vCPUs.", "Our DFT code, DD-RSH-CAM's screened stand-in single point with band energies (8 atoms, 75 k-points, bands at 3 k-points): 2.1 min on 16 vCPUs (AMD EPYC).", "Our DFT code, r²SCAN single point, 2 runs (8 atoms): 8 s (48 k-points) and 20 s (200 k-points) on 4 vCPUs (AMD EPYC).", "Our DFT code, r²SCAN single point with band energies (8 atoms, 120 k-points, bands at 172 k-points): 15 s on 16 vCPUs (AMD EPYC).", "Our DFT code, r²SCAN single point with band energies, 2 runs (8 atoms): 13 s (120 k-points, bands at 10 k-points) and 16 s (100 k-points, bands at 4 k-points) on 4 vCPUs.", "Our DFT code, HSE06 single point with band energies, 2 runs (8 atoms, 75 k-points): 62 s (bands at 3 k-points) and 2.4 min (bands at 5 k-points) on 16 vCPUs.", "Our DFT code, HSE06 single point (8 atoms, 75 k-points): 70 s on 16 vCPUs (AMD EPYC).", "Our DFT code, r²SCAN DFPT permittivity and Born charges with their ground state (8 atoms, 45 k-points): 10 min on 4 vCPUs (Intel Xeon 6975P-C).", "Our DFT code, r²SCAN DFPT Γ-point phonons with their ground state (8 atoms, 45 k-points): 47 min on 4 vCPUs (Intel Xeon 6975P-C).", "pydefect, finite-size charge corrections, 3 runs: 2 to 3 s each on 4 vCPUs (AMD EPYC), summing to 7 s.", "Its runs, timed or not, include those on the perfect crystal, and the semilocal search for the defect's structures."]}}